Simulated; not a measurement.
{"formula": "Sr2Au3Zn4Bi", "space_group": "P-4m2", "property": "optical response and colour of a metal", "method": {"name": "r²SCAN", "program": "dft", "known_error": "In our tests on 21 metals, its reflectance near 633 nm missed the measured one by 4 percentage points in the median, but by 19 to 28 in copper, TiN and AuAl₂, and in an earlier test by 38 in VN."}, "notes": ["The spectrum is that of independent particles, without local fields or spin–orbit coupling. The free electrons' damping isn't calculated, but taken as 0.1 eV. The transitions between bands are smeared by 0.1 eV, and their lifetimes, which would smooth peaks and dips, are left out.", "A reflectance is a flat surface's at normal incidence, and the colour is that of its mirror reflection in daylight. They and ε are means over polarisations. The film is free-standing and has that mean ε, and the sunlight is AM1.5G. The sphere is far smaller than the wavelength, and a value for a range is a mean over photon energy. The dip is the lowest clear local minimum from 390 to 750 nm, and its place is only rough.", "r²SCAN puts the filled d bands of Au too high, so any transitions from them begin too low, in a true metal by some tenths of an eV.", "The lowest plasmon is taken as the first energy at which ε₁ rises through zero with an ε₂ under 2, or under 5 if that zero is sharp. The strongest peak of energy loss can lie far higher. Over 8 eV ε₁ often grazes zero, so the plasmon can be many eV wide, and another zero could have counted. Its energy hasn't been tested against measurement."], "structure": {"cell": {"a": 4.625, "c": 10.511}, "sites": [["Sr", "2g", 0, 0.5, 0.2605], ["Au", "1a", 0, 0, 0], ["Au", "2g", 0, 0.5, 0.612], ["Zn", "1c", 0.5, 0.5, 0.5], ["Zn", "1d", 0, 0, 0.5], ["Zn", "2g", 0, 0.5, 0.852], ["Bi", "1b", 0.5, 0.5, 0]], "relaxed_in": "r²SCAN", "starting_structure": "a calculated one from the Alexandria database"}, "values": {"unscreened_plasma_energy_of_free_electrons_eV": 3.96, "least_unscreened_plasma_energy_over_polarisations_eV": 1.74, "polarisation_of_plasmon_and_onset": "across c", "lowest_plasmon_eV": 10.9, "interband_onset_eV": null, "reflectance_percent": {"450 nm": 64, "550 nm": 62, "633 nm": 62, "650 nm": 63}, "permittivity_at_633_nm": {"ε1": -7.4, "ε2": 18}, "dip_in_reflectance": {"wavelength_nm": 580, "reflectance_percent": 59}, "interband_ε2": {"0.5 eV": 89, "0.75 eV": 47, "1 eV": 38, "1.25 eV": 27, "1.5 eV": 24, "2 eV": 17, "3 eV": 8.1, "5 eV": 5.5}, "plasmonic_quality_−ε1/ε2_at_633_nm": 0.42, "colour_CIELAB": {"L*": 83, "a*": -2, "b*": -2, "C*": 3}, "sunlight_absorbed_by_an_opaque_piece_percent": 34, "daylight_through_a_10_nm_film_percent": 23, "width_of_hyperbolic_range_eV": 0.0, "absorption_of_a_small_sphere_in_water_um2_per_um3": {"400 to 700 nm": 19, "700 to 1350 nm": 4.6}, "mean_interband_ε2_from_800_to_2500_nm": 40}, "ground_state": {"method": "r²SCAN", "program": "dft", "energy_above_hull_meV_per_atom": 82, "magnetic_order": "none"}, "notes_on_the_results": {"notes": ["The free electrons' plasma energy is 3.96 eV (4.7 across c and 1.7 along c). The plasmon is given for light polarised across c, where the crystal conducts best. With the transitions between bands, the lowest plasmon lies at 10.90 eV, where that polarisation's ε₁ rises through zero and ε₂, with the free electrons' part, is 1.0.", "For light polarised across c, the ε₂ of the transitions between bands is already over 1 at 0.3 eV, the lowest energy that is looked at, so no onset is given. A clear window, in which it stays under 1 just above the plasmon, is looked for only where the plasmon lies under 5 eV.", "At 633 nm, depending on the polarisation, it reflects 64% across c and 57% along c, a contrast of 7 points.", "The absorption of a small sphere of it in water has no strong, clear peak between 0.5 and 5 eV, but rises to 87 μm² per μm³ by 5 eV. The sphere's plasmon needs ε₁ near −3.5 and a small ε₂.", "From 0.79 eV to 1.11 eV, ε₁ is negative for one polarisation and positive for another, and that is the widest of several such stretches. But to count as hyperbolic it has to be larger in size than ε₂ in both, and no such range is 0.05 eV wide. Within that stretch it comes nearest at 0.92 eV, where ε is −32 + 40i across c and 12 + 38i along c."]}, "run_times": {"this_property": ["r²SCAN single point with independent-particle optics (10 atoms, 256 k-points, 128-point k-mesh for the optics, 146 bands, k·p interpolation between the k-points): 1.9 min on 4 vCPUs (AMD EPYC)."]}}